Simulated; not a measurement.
{"formula": "Cu2GeTe3", "space_group": "P1", "property": "plasma frequency and Fermi velocity", "method": {"name": "r²SCAN+rVV10", "program": "The DFT code and BoltzTraP2 26.3.1", "known_error": "In our tests on 28 metals, its plasma frequencies missed the measured ones by 13% in the median and were mostly too high, most of all in the magnets Fe and FeSn, at 1.7 and 2.6 times the measured."}, "notes": ["BoltzTraP2 interpolated the bands from 1288 irreducible k-points. The sums over the Fermi surface are at 300 K, without spin–orbit coupling. The plasma frequency is Drude's, unscreened. All electrons are taken to have one mean free path λ, which isn't calculated. Correlations that make electrons heavier are left out."], "caution": "The crystal's structure or ground state is in some doubt; see the notes after the results.", "structure": {"cell": {"a": 7.29, "b": 8.437, "c": 11.132, "alpha": 112.25, "beta": 90.12, "gamma": 89.92}, "sites": [["Cu", "1a", 0, 0, 0], ["Cu", "1a", 0.0096, 0.5014, 0.0035], ["Cu", "1a", 0.1671, 0.9227, 0.3445], ["Cu", "1a", 0.3365, 0.3382, 0.6748], ["Cu", "1a", 0.3414, 0.8427, 0.6772], ["Cu", "1a", 0.5106, 0.2499, 0.0023], ["Cu", "1a", 0.6838, 0.6739, 0.3447], ["Cu", "1a", 0.8448, 0.5922, 0.6729], ["Ge", "1a", 0.1659, 0.4344, 0.3516], ["Ge", "1a", 0.5085, 0.7512, 0.9958], ["Ge", "1a", 0.6726, 0.1714, 0.3436], ["Ge", "1a", 0.8487, 0.078, 0.6743], ["Te", "1a", 0.0135, 0.1187, 0.2467], ["Te", "1a", 0.1799, 0.5561, 0.6042], ["Te", "1a", 0.186, 0.0463, 0.5909], ["Te", "1a", 0.3307, 0.9697, 0.9229], ["Te", "1a", 0.337, 0.4556, 0.922], ["Te", "1a", 0.4988, 0.8673, 0.259], ["Te", "1a", 0.5102, 0.3889, 0.251], ["Te", "1a", 0.6658, 0.7907, 0.5899], ["Te", "1a", 0.6693, 0.3093, 0.6027], ["Te", "1a", 0.8439, 0.2172, 0.928], ["Te", "1a", 0.8517, 0.7086, 0.9217], ["Te", "1a", 1.0047, 0.6322, 0.2495]], "relaxed_in": "r²SCAN+rVV10", "starting_structure": "a calculated one from the Materials Project"}, "values": {"plasma_frequency_eV": 1.17, "rms_fermi_velocity_1e5_m_per_s": 2.68, "resistivity_times_mean_free_path_1e-16_ohm_m2": 102, "lowest_plasma_frequency_eV": 1.04, "highest_plasma_frequency_eV": 1.27, "resistivity_times_mean_free_path_along_best_axis_1e-16_ohm_m2": 88.2, "resistivity_times_mean_free_path_along_worst_axis_1e-16_ohm_m2": 128}, "ground_state": {"method": "r²SCAN+rVV10", "program": "dft", "energy_above_hull_meV_per_atom": 25, "magnetic_order": "none"}, "notes_on_the_results": {"notes": ["The plasma frequency is 1.27 eV at 10° from b, 1.19 at 22° from the normal to the bc plane and 1.04 at 20° from the normal to the ab plane, with a root mean square of 1.17. On their own k-mesh, these sums have 0.19 states per eV and atom at the Fermi level.", "The resistivity times λ is 88.2 × 10⁻¹⁶ Ω m² at 6° from b, 96.1 at 27° from the normal to the bc plane and 128 at 18° from [1−1−1], with a harmonic mean of 102.", "The remaining notes are on the crystal's structure and ground state.", "Another structure of this formula, one from the Materials Project in space group Imm2, lies 10 meV per atom below the crystal."]}, "run_times": {"this_property": ["r²SCAN+rVV10 single point with band energies, 9 runs (24 atoms, 72 k-points): from 2.1 min (bands at 74 k-points) to 9.3 min (bands at 429 k-points) on 16 vCPUs, summing to 45 min.", "BoltzTraP2, band interpolation and Boltzmann transport, 4 runs (24 atoms, 8 bands): from 3 s (74 irreducible k-points) to 6 s (1,288 irreducible k-points) on 4 vCPUs (AMD EPYC), summing to 15 s.", "Together these used 12 vCPU-hours."]}}